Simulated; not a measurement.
{"formula": "Ba2Pt4InSb3", "space_group": "P-4m2", "property": "plasma frequency and Fermi velocity", "method": {"name": "r²SCAN", "program": "The DFT code and BoltzTraP2 26.3.1", "known_error": "In our tests on 28 metals, its plasma frequencies missed the measured ones by 13% in the median and were mostly too high, most of all in the magnets Fe and FeSn, at 1.7 and 2.6 times the measured."}, "notes": ["BoltzTraP2 interpolated the bands from 576 irreducible k-points. The sums over the Fermi surface are at 300 K, without spin–orbit coupling. The plasma frequency is Drude's, unscreened. All electrons are taken to have one mean free path λ, which isn't calculated. Correlations that make electrons heavier are left out."], "structure": {"cell": {"a": 4.755, "c": 10.704}, "sites": [["Ba", "2g", 0, 0.5, 0.2447], ["Pt", "1a", 0, 0, 0], ["Pt", "1b", 0.5, 0.5, 0], ["Pt", "2g", 0, 0.5, 0.6248], ["In", "1c", 0.5, 0.5, 0.5], ["Sb", "1d", 0, 0, 0.5], ["Sb", "2g", 0, 0.5, 0.8777]], "relaxed_in": "r²SCAN", "starting_structure": "a calculated one from the Alexandria database"}, "values": {"plasma_frequency_eV": 4.17, "rms_fermi_velocity_1e5_m_per_s": 5.41, "resistivity_times_mean_free_path_1e-16_ohm_m2": 16.6, "lowest_plasma_frequency_eV": 3.18, "highest_plasma_frequency_eV": 4.58, "resistivity_times_mean_free_path_along_best_axis_1e-16_ohm_m2": 13.4, "resistivity_times_mean_free_path_along_worst_axis_1e-16_ohm_m2": 31.8}, "ground_state": {"method": "r²SCAN", "program": "dft", "energy_above_hull_meV_per_atom": 15, "magnetic_order": "none"}, "notes_on_the_results": {"notes": ["The plasma frequency is 4.58 eV in the ab plane and 3.18 along c, with a root mean square of 4.17. On their own k-mesh, these sums have 0.55 states per eV and atom at the Fermi level.", "The resistivity times λ is 13.4 × 10⁻¹⁶ Ω m² in the ab plane and 31.8 along c, with a harmonic mean of 16.6."]}, "run_times": {"this_property": ["r²SCAN single point with band energies (10 atoms, 192 k-points, bands at 40 k-points): 28 s on 4 vCPUs (AMD EPYC).", "r²SCAN single point with band energies, 6 runs (10 atoms, 192 k-points): from 17 s (bands at 98 k-points) to 41 s (bands at 320 k-points) on 16 vCPUs (AMD EPYC), summing to 3.1 min.", "BoltzTraP2, band interpolation and Boltzmann transport, 4 runs (10 atoms, 6 bands): from 3 s (40 irreducible k-points) to 6 s (576 irreducible k-points) on 4 vCPUs (AMD EPYC), summing to 18 s.", "Together these used 53 vCPU-minutes."]}}